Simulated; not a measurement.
{"formula": "Pd3Cu", "space_group": "I4/mmm", "property": "Bader charges", "method": {"name": "r²SCAN, with Bader's analysis of the density", "program": "our DFT code", "known_error": "In our tests on over 100 crystals, our DFT code's and VASP's mean charges of an element differed by 0.01 e in the median, and by about 0.3 e at most, in perchlorates, where our DFT code's match a calculation with all the electrons."}, "notes": ["A Bader charge is not an oxidation state: in a salt it's usually smaller, and in an alloy it also counts how the atoms share the space.", "Our own script averages the atoms' charges, and gives any maximum of the density on a bond between two like atoms of a non-metal or metalloid to those atoms.", "Electrons between the atoms, as in an electride, count as an atom's unless the density has a maximum there."], "caution": "The crystal's structure or ground state is in some doubt; see the notes after the results.", "structure": {"cell": {"a": 3.825, "c": 7.746}, "sites": [["Pd", "2a", 0, 0, 0], ["Pd", "4d", 0, 0.5, 0.25], ["Cu", "2b", 0, 0, 0.5]], "relaxed_in": "r²SCAN", "starting_structure": "a calculated one from the Materials Project"}, "values": {"mean_charges_e": {"Pd": -0.1, "Cu": 0.29}, "mean_basin_volumes_Å3": {"Pd": 15.1, "Cu": 11.2}}, "ground_state": {"method": "r²SCAN", "program": "our DFT code", "energy_above_hull_meV_per_atom": 6, "magnetic_order": "ferromagnetic", "kind_of_order_is_decided_in_this_method": false}, "notes_on_the_results": {"notes": ["The remaining notes are on the crystal's structure and ground state.", "Another structure of this formula, one built by analogy with a form of Pd₃Au, in space group Pm-3m, lies 6 meV per atom below the crystal.", "The magnetic order is undecided, since the lowest states are too close to rank with confidence. DFT often gives a metal weak moments that the real one lacks, so this one's may not be real."]}, "run_times": {"this_property": ["Our DFT code, r²SCAN single point with Bader charges (4 atoms, 3,456 k-points, spin-polarised): 88 s on 4 vCPUs (AMD EPYC)."]}}